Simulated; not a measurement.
{"formula": "Bi2Cu2ZrO4S2", "space_group": "I4/mmm", "property": "band gap", "method": {"name": "HSE06, without phonons or spin–orbit coupling, but for the values that name the coupling", "program": "dft", "known_error": "In our tests on 56 compounds of Tl, Pb or Bi, HSE06 without spin–orbit coupling missed the measured gap by 0.5 eV on average, and was usually too wide."}, "notes": ["HSE06's band edges were sought on its k-mesh, at points where the ground state's bands lie at or near their edges, and where its own levels pointed to a narrower gap. So a place that symmetry doesn't fix is usually taken from those bands, and is only rough.", "The change that spin–orbit coupling makes to the gap is from HSE06 made self-consistent with it.", "In our tests on 16 gaps under 4 eV, HSE06 with the coupling was 0.2 eV narrower than measured on average, and it can be 1 eV narrower in an ionic crystal.", "Coordinates of k are in the reciprocal axes of the conventional cell.", "The remaining notes are on the crystal's structure and ground state.", "r²SCAN binds monovalent Cu in oxides too weakly against divalent Cu and the metal, by about 0.1 eV for each Cu atom in our test against measurement. So it makes Cu₂O unstable against CuO and Cu, though the real one is stable.", "The ground state's two gaps alone don't show whether spin–orbit coupling has inverted the bands."], "values": {"band_gap_eV": 1.31, "gap_type": "indirect", "valence_top_at": "near k = (0.17, 0.15, 1)", "conduction_bottom_at": "Γ", "least_direct_gap_eV": 1.66, "least_direct_gap_at": "Γ", "band_gap_with_spin_orbit_eV": 0.97, "least_direct_gap_with_spin_orbit_eV": 1.28}, "structure": {"cell": {"a": 3.74, "c": 22.87}, "sites": [["Bi", "4e", 0, 0, 0.3878], ["Cu", "4d", 0, 0.5, 0.25], ["Zr", "2a", 0, 0, 0], ["O", "8g", 0, 0.5, 0.0546], ["S", "4e", 0, 0, 0.1852]], "relaxed_in": "r²SCAN", "starting_structure": "a calculated one from the Alexandria database"}, "ground_state": {"method": "r²SCAN", "program": "dft", "energy_above_hull_meV_per_atom": 40, "band_gap_eV": 0.68, "band_gap_with_spin_orbit_eV": 0.39, "magnetic_order": "none"}, "run_times": {"this_property": ["HSE06 single point with band energies (11 atoms, 147 k-points, bands at 3 k-points): 30 s on 16 vCPUs (AMD EPYC).", "HSE06+SOC single point with band energies (11 atoms, 147 k-points, bands at 2 k-points): 2.1 min on 32 vCPUs (AMD EPYC).", "Together these used 76 vCPU-minutes."]}}